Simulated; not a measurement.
{"formula": "Ca2Ni2Zn", "space_group": "Immm", "property": "plasma frequency and Fermi velocity", "method": {"name": "r²SCAN", "program": "The DFT code and BoltzTraP2 26.3.1", "known_error": "In our tests on 28 metals, its plasma frequencies missed the measured ones by 13% in the median and were mostly too high, most of all in the magnets Fe and FeSn, at 1.7 and 2.6 times the measured."}, "notes": ["BoltzTraP2 interpolated the bands from 330 irreducible k-points. The sums over the Fermi surface are at 300 K, without spin–orbit coupling. The plasma frequency is Drude's, unscreened. All electrons are taken to have one mean free path λ, which isn't calculated. Correlations that make electrons heavier are left out."], "values": {"plasma_frequency_eV": 4.6, "rms_fermi_velocity_1e5_m_per_s": 5.45, "resistivity_times_mean_free_path_1e-16_ohm_m2": 13.3, "lowest_plasma_frequency_eV": 3.97, "highest_plasma_frequency_eV": 5.25, "resistivity_times_mean_free_path_along_best_axis_1e-16_ohm_m2": 10.3, "resistivity_times_mean_free_path_along_worst_axis_1e-16_ohm_m2": 17.6}, "structure": {"cell": {"a": 4.124, "b": 5.243, "c": 8.747}, "sites": [["Ca", "4i", 0, 0, 0.3032], ["Ni", "4g", 0, 0.2572, 0], ["Zn", "2b", 0, 0.5, 0.5]], "relaxed_in": "r²SCAN", "starting_structure": "a calculated one from the Open Quantum Materials Database"}, "ground_state": {"method": "r²SCAN", "program": "dft", "energy_above_hull_meV_per_atom": 0, "magnetic_order": "none"}, "notes_on_the_results": {"notes": ["The plasma frequency is 5.25 eV along a, 4.48 along b and 3.97 along c, with a root mean square of 4.60. On their own k-mesh, these sums have 0.52 states per eV and atom at the Fermi level.", "The resistivity times λ is 10.3 × 10⁻¹⁶ Ω m² along a, 13.9 along b and 17.6 along c, with a harmonic mean of 13.3."]}, "run_times": {"this_property": ["r²SCAN single point with band energies, 3 runs (5 atoms, 576 k-points): from 15 s (bands at 130 k-points) to 27 s (bands at 330 k-points) on 4 vCPUs (AMD EPYC), summing to 66 s.", "BoltzTraP2, band interpolation and Boltzmann transport, 2 runs (5 atoms, 4 bands): 7 s (130 irreducible k-points) and 7 s (330 irreducible k-points) on 4 vCPUs (Intel Xeon).", "Together these used 5.3 vCPU-minutes."]}}